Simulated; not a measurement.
{"formula": "CaGeO3", "space_group": "Pnma", "property": "relaxed structure and ground state", "method": {"name": "r²SCAN+rVV10", "program": "dft", "in_general": "The crystal is relaxed with density functional theory in a plane-wave PAW code, using r²SCAN+rVV10, with spin. That is r²SCAN, a meta-GGA functional, with the nonlocal rVV10 term for dispersion forces. DFT starts from a learned potential's guess (PET-MAD or PET-OMat) where that lies near the starting structure, and from the starting structure too where the guess goes far. A few collinear magnetic orders are tried wherever a moment survives, and the relaxation keeps the starting symmetry unless such an order lowers it. All this is at 0 K, for perfectly ordered crystals, without zero-point energy, spin–orbit coupling or a Hubbard U."}, "structure": {"cell": {"a": 5.27, "b": 7.431, "c": 5.249}, "sites": [["Ca", "4c", 0.0345, 0.25, 0.4932], ["Ge", "4a", 0, 0, 0], ["O", "4c", 0.4888, 0.25, 0.5676], ["O", "8d", 0.2145, 0.5351, 0.7137]], "relaxed_in": "r²SCAN+rVV10", "starting_structure": "a calculated one from the Materials Project", "before_relaxation": {"space_group": "Pnma", "cell": {"a": 5.374, "b": 7.553, "c": 5.332}, "sites": [["Ca", "4c", 0.0399, 0.25, 0.4917], ["Ge", "4a", 0, 0, 0], ["O", "4c", 0.484, 0.25, 0.5737], ["O", "8d", 0.2121, 0.5384, 0.7104]]}}, "values": {"volume_Å3_per_atom": 10.28, "density_g_per_cm3": 5.19, "formation_energy_eV_per_atom": -2.553, "cohesive_energy_eV_per_atom": 5.52, "band_gap_eV": 2.96, "least_direct_gap_eV": 3.04, "magnetic_order": "none"}, "notes_on_the_results": {"notes": ["Relaxed CaGeO₃: space group Pnma, 20 atoms in the primitive cell, 10.28 Å³ per atom, 5.19 g/cm³", "Neighbours: Ca has 10 O at 2.32 to 2.95 Å [2 more O at 3.11 Å]. Ge has 6 O (4 at 1.89 and 2 at 1.90 Å) [GeO₆ octahedron]. O1 has 2 Ge at 1.89 Å (158° apart) and 4 Ca (2 at 2.32 to 2.43 and 2 at 2.90 to 2.95 Å). O2 has 2 Ge at 1.89 and 1.90 Å (157° apart) and 3 Ca (1 at 2.33, 1 at 2.54 and 1 at 2.59 Å). The shortest Ca–Ge distance is 3.08 Å, Ca–Ca 3.67 Å and Ge–Ge 3.72 Å.", "Formation energy: −2.553 eV per atom, from fcc Ca (space group Fm-3m), Ge (space group Fd-3m) and O₂ molecules.", "Magnetism: no moments survive from a start with parallel spins.", "Band gap (r²SCAN+rVV10): 2.96 eV, indirect, from the zone-boundary point k = (0.5, 0, 0.5) to Γ. The least direct gap is 3.04 eV, at Γ. Here k is in the reciprocal axes of the conventional cell."]}, "run_times": {"this_calculation": ["r²SCAN+rVV10 single point (20 atoms, 54 k-points, spin-polarised): 12 s on 4 vCPUs (AMD EPYC).", "r²SCAN+rVV10 single point (20 atoms, 200 k-points): 10 s on 16 vCPUs (Intel Xeon).", "r²SCAN+rVV10 relaxation (20 atoms, 54 k-points, 5 steps): 10 s on 16 vCPUs (AMD EPYC).", "r²SCAN+rVV10 single point with band energies (20 atoms, 54 k-points, bands at 81 k-points): 10 s on 16 vCPUs (Intel Xeon).", "r²SCAN+rVV10 single point with band energies (20 atoms, 54 k-points, bands at 16 k-points): 7 s on 4 vCPUs (AMD EPYC).", "Together these used 9.3 vCPU-minutes."]}}